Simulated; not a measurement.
{"formula": "Cs2AgYBr6", "space_group": "Fm-3m", "property": "spin–orbit splittings at the band edges", "method": {"name": "r²SCAN with spin–orbit coupling", "program": "dft", "known_error": "In our tests on 11 semiconductors with no atom heavier than tellurium, r²SCAN's split-off energies were typically 5% under the measured ones (in Carrier and Wei, arXiv:cond-mat/0403409), while its gaps are usually too narrow, and its spin splittings have had only one test against measurement (Sakano et al., arXiv:1205.3005)."}, "notes": ["The bands, and so the gap, were made self-consistent with spin–orbit coupling, with no atom moved.", "The crystal has an inversion, which with time reversal keeps every level twofold, so no band's spins are split.", "The remaining notes are on the crystal's structure and ground state.", "r²SCAN+rVV10 puts Cu's and Ag's filled d levels too high, so such a compound's gap is typically 1 to 2 eV too narrow, and can close."], "structure": {"cell": {"a": 11.155}, "sites": [["Cs", "8c", 0.25, 0.25, 0.25], ["Ag", "4a", 0, 0, 0], ["Y", "4b", 0.5, 0.5, 0.5], ["Br", "24e", 0.2518, 0, 0]], "relaxed_in": "r²SCAN+rVV10", "starting_structure": "a calculated one from the Materials Project"}, "values": {"r²SCAN_gap_without_the_coupling_eV": 3.93, "r²SCAN_gap_with_the_coupling_eV": 3.85, "valence_top_at": "L", "conduction_bottom_at": "X", "valence_spin_splitting_meV": 0, "valence_spin_splitting_coefficient_α_eV_Å": 0, "conduction_spin_splitting_meV": 0, "conduction_spin_splitting_coefficient_α_eV_Å": 0}, "ground_state": {"method": "r²SCAN+rVV10", "program": "dft", "energy_above_hull_meV_per_atom": 0, "magnetic_order": "none"}, "notes_on_the_results": {"notes": ["Without the coupling, neither edge is a threefold level that lies clear of the other bands, so no split-off energy is given."]}, "run_times": {"this_property": ["r²SCAN single point, 2 runs (10 atoms): 6 s (3×3×3 k-mesh) and 10 s (5×5×5 k-mesh) on 4 vCPUs (Intel Xeon).", "r²SCAN single point with band energies, 2 runs (10 atoms, 3×3×3 k-mesh): 8 s (bands at 8 k-points) and 15 s (bands at 21 k-points) on 4 vCPUs (Intel Xeon).", "r²SCAN+SOC single point with band energies (10 atoms, 3×3×3 k-mesh, with a search for the band edges over many further k-points): 4 s on 16 vCPUs (AMD EPYC).", "Together these used 3.7 vCPU-minutes."]}}